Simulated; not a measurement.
{"formula": "La2Mg3Sn2", "space_group": "C2/m", "property": "Bader charges", "method": {"name": "r²SCAN, with Bader's analysis of the density", "program": "our DFT code", "known_error": "In our tests on over 100 crystals, our DFT code's and VASP's mean charges of an element differed by 0.01 e in the median, and by about 0.3 e at most, in perchlorates, where our DFT code's match a calculation with all the electrons."}, "notes": ["A Bader charge is not an oxidation state: in a salt it's usually smaller, and in an alloy it also counts how the atoms share the space.", "Our own script averages the atoms' charges, and gives any maximum of the density on a bond between two like atoms of a non-metal or metalloid to those atoms.", "Electrons between the atoms, as in an electride, count as an atom's unless the density has a maximum there.", "The values leave out spin–orbit coupling."], "caution": "Some of these results are doubtful; see the notes after them.", "structure": {"cell": {"a": 11.558, "b": 4.712, "c": 7.618, "beta": 111.56}, "sites": [["La", "4i", 0.3527, 0, 0.2229], ["Mg", "2a", 0, 0, 0], ["Mg", "4i", 0.1087, 0, 0.4306], ["Sn", "4i", 0.3491, 0, 0.7671]], "relaxed_in": "r²SCAN", "starting_structure": "a calculated one from the Alexandria database"}, "values": {"mean_charges_e": {"La": 1.2, "Mg": null, "Sn": -2.55}, "mean_basin_volumes_Å3": {"La": 27.8, "Mg": 12.1, "Sn": 47.8}, "electrons_outside_the_atoms_per_formula_unit": null}, "ground_state": {"method": "r²SCAN", "program": "our DFT code", "energy_above_hull_meV_per_atom": 80, "magnetic_order": "none"}, "notes_on_the_results": {"notes": ["The density has maxima away from the nuclei, whose 0.50 electrons per formula unit belong to no atom.", "Some are so faint that a small change of the density could remove them. Mg has +1.07 e with them and about +0.90 without, so its charge is not settled.", "The basins leave out 3% of the cell, where the density is under 0.001 electrons per bohr³ or belongs to no atom."]}, "run_times": {"this_property": ["Our DFT code, r²SCAN single point with Bader charges (7 atoms, 525 k-points): 9 s on 16 vCPUs (AMD EPYC)."]}}